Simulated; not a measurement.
{"material": "HfO2 with Zr on 75% of the cation sites, stress-free", "series": ["HfO2 with n Zr on cation sites, in a cell of 32 formula units, stress-free: the number n changes", "HfO2 with 24 Zr on cation sites, in a cell of 32 formula units, stress-free: the dopants' arrangement changes"], "method": "Plane-wave PAW DFT in our DFT code, with static nuclei, in a neutral periodic cell of 32 formula units, Zr24Hf8O64. Structures were searched with the learned potential PET-MAD, which also proposed the steps, and relaxed on r²SCAN+rVV10's forces at the k-point (¼, ¼, ¼). Values in r²SCAN, PBEsol and LDA are each relaxed again in that functional, on its own lattice, and HSE06's are single points on the r²SCAN+rVV10 structures. Energies, gaps and charges are taken on four k-points that include Γ, after a search for lower electronic states, which also tries spin in the main method, and in the others if the gap is narrow. A gap is between the last filled and the first empty level there, a defect's included. The smooth cutoff is centred at 570 eV, or 510 eV in HSE06. The cell's edges are free and its angles held. The polar phase's long axis is a, its polar and spacer layers alternate along b, and its polar axis is c. Space groups are those of the pure oxides. The starting state was tested for a plateau by relaxing its atoms further, towards 0.001 eV/Å, and then its cell if they moved, and any fall of over 0.5 meV per formula unit was kept. The reversed states and any minimum on a route weren't tested so. The cations are in one fixed quasi-random arrangement. Coordinations are Hoppe's effective ones, with their weighted bond lengths. The dopants' and vacancies' sites aren't searched again in the reversed state, so it can differ in energy. Uniform reversal is a climbing elastic band on which the rows of anions along c are held in step, as is the ions' net shift along a and b. The atoms are otherwise free. A barrier is its top over the starting state. That top wasn't tested for a second unstable direction, so a lower way may lie beside it. The polarisation is half the charge that a reversal moves along c, by Berry phases. Those phases, and the images' and the reversed state's energies, are at (¼, ¼, ¼). The steepest slope is the field along c at which the band's own path would run downhill throughout. Nothing is relaxed in a field, so it only estimates the intrinsic coercive field. Real films switch by nuclei and moving walls, at lower fields. The free path holds no atoms, and its barrier depends on the cell's size. It was searched with PET-MAD, on which its way between the saddles rests. The other methods have only the saddle that is highest in the main one.", "known_errors": ["The checks against measurements give mean differences, for r²SCAN+rVV10 unless another method is named. Our marks were set beforehand. A value's is in brackets, and changes between compositions or stresses have to be within 50% of their size, with 80% going the right way.", "The polarisation by the tetragonal route, against spontaneous ones inferred from Y-doped HfO2 films: 12% off on 3 values (mark 20%). This met our marks.", "That polarisation, against √3 times the remanent one of (111) HfO2 films with Ce, Y or Zr: 2.1 times as large on 5 values (mark 20%); the changes are 46% off; 2 of 2 go the right way. This missed our marks. A remanent value counts only the part of a film that is polar and switches.", "The steepest slope of a uniform reversal's energy against its polarisation, on the route where it's least, against the coercive fields along c of (111) HfO2 films with Ce, Y or Zr: 7.7 times as large on 5 values (mark 50%). This missed our marks. Films switch by nuclei and moving walls.", "Barriers have no measured values. Other dopants weren't checked, nor the effects of vacancies or strain.", "VASP's r²SCAN+rVV10 differs by 4% on 22 barriers (of 74 meV per formula unit on average).", "In undoped crystals, on 24 barriers (of 106 meV per formula unit on average), the differences from the RPA are 5% for r²SCAN+rVV10, 7% for r²SCAN, 5% for PBEsol, 9% for LDA and 12% for HSE06.", "The free path is searched twice, the second time harder, and the lower sound one is kept. ", "Our DFT code warns that the Berry phases' mesh is coarse, but 2×2×4 k-points changed 15 polarisations by 0.3% at most.", "Another quasi-random arrangement of the dopants changed 48 uniform barriers by 11% on average, and 37 meV per formula unit at most."], "starting_state": {"r²SCAN+rVV10": {"a_b_c_A": [5.26, 5.05, 5.073], "volume_per_cation_site_A3": 33.69, "by_element": {"Zr": {"coordination": 6.8, "bond_A": 2.146, "bader_charge_e": 2.69}, "Hf": {"coordination": 6.8, "bond_A": 2.134, "bader_charge_e": 2.73}, "O": {"coordination": 3.4, "bond_A": 2.142, "bader_charge_e": -1.35}}, "mean_anion_shifts_from_fluorite_A": {"tetragonal_along_a": 0.356, "polar_along_c": 0.288, "antipolar_along_c": 0.282}}, "gap_eV": {"r²SCAN+rVV10": 4.47, "HSE06": 5.61}}, "uniform_reversal": {"by the tetragonal structure": {"motion": "The threefold oxygens go back through their fluorite sites, and the same layers end polar.", "barrier_meV_per_formula_unit": {"r²SCAN+rVV10": 51.6, "r²SCAN": 50.4, "PBEsol": 49.9, "LDA": 47.3, "HSE06": 49.8}, "polarisation_uC_per_cm2": {"r²SCAN+rVV10": 53.7, "r²SCAN": 51.9, "PBEsol": 54.5, "LDA": 56.6}, "steepest_slope_as_a_field_there_and_back_MV_per_cm": {"r²SCAN": [12.4, 12.3], "PBEsol": [12.4, 12.4], "LDA": [12.9]}, "reversed_state's_energy_meV_per_formula_unit": {"r²SCAN+rVV10": 0.0, "r²SCAN": 0.0, "PBEsol": 0.0, "LDA": 0.0}, "r²SCAN+rVV10": {"tetragonal_minimum": "yes", "anions'_mean_travel_against_the_cations_A": 0.575, "effective_charge_of_an_anion_over_that_travel_e": -1.96, "images": {"charge_switched_uC_per_cm2": [0.0, 7.3, 14.3, 21.6, 30.5, 39.8, 53.8, 67.8, 76.9, 85.8, 93.1, 100.1, 107.5], "energy_meV_per_formula_unit": [0.0, 7.8, 25.2, 43.1, 51.6, 46.9, 40.2, 46.8, 51.5, 43.0, 25.2, 7.8, 0.0], "largest_force_left_eV_per_A": 0.03}}, "top": {"r²SCAN+rVV10": {"a_b_c_A": [5.229, 5.079, 5.085], "volume_per_cation_site_A3": 33.76, "by_element": {"Zr": {"coordination": 6.3, "bond_A": 2.138, "bader_charge_e": 2.69}, "Hf": {"coordination": 6.3, "bond_A": 2.123, "bader_charge_e": 2.74}, "O": {"coordination": 3.2, "bond_A": 2.134, "bader_charge_e": -1.35}}, "mean_anion_shifts_from_fluorite_A": {"tetragonal_along_a": 0.3, "polar_along_c": 0.116, "antipolar_along_c": 0.081}}, "gap_eV": {"r²SCAN+rVV10": 4.75, "HSE06": 5.89}}}, "with the layers changing roles": {"motion": "The spacer layers turn polar as the polar ones turn into spacers. Halfway is the Pbcn structure, or the tetragonal one where the antipolar shift vanishes.", "barrier_meV_per_formula_unit": {"r²SCAN+rVV10": 103.1, "r²SCAN": 74.3, "PBEsol": 102.4, "HSE06": 56.4}, "HSE06_along_the_band": {"about": "The r²SCAN+rVV10 top is image 4, where the start is 0. HSE06 was run on each inner image whose r²SCAN+rVV10 energy over the start is positive and exceeds 80% of HSE06's at that top, and its highest counts as its top. Its own path wasn't relaxed.", "energy_by_image_meV_per_formula_unit": {"2": 35.5, "3": 56.4, "4": 51.4, "5": 40.2, "6": 31.0, "7": 39.8, "8": 50.8, "9": 56.2, "10": 35.5}}, "another_way": "In r²SCAN+rVV10 this band keeps an antipolar shift halfway, as the Pbcn structure does. A second band to the same state, begun by the tetragonal structure, has a barrier of 51.6 meV per formula unit. So this route's other values aren't for the lowest way to that state.", "polarisation_uC_per_cm2": {"r²SCAN+rVV10": 53.7, "r²SCAN": 51.9, "PBEsol": 54.5, "LDA": 56.5}, "steepest_slope_as_a_field_there_and_back_MV_per_cm": {"r²SCAN+rVV10": [17.2, 17.0], "r²SCAN": [13.9, 13.8], "PBEsol": [16.9, 16.8]}, "reversed_state's_energy_meV_per_formula_unit": {"r²SCAN+rVV10": 0.1, "r²SCAN": 0.1, "PBEsol": 0.0, "LDA": 0.1}, "no_field": "In LDA the band takes another way, or is too irregular for one.", "antipolar_shift_near_halfway_A": {"r²SCAN+rVV10": 0.37, "r²SCAN": 0.39, "PBEsol": 0.37, "LDA": 0.0}, "r²SCAN+rVV10": {"anions'_mean_travel_against_the_cations_A": 0.575, "effective_charge_of_an_anion_over_that_travel_e": -1.96, "images": {"charge_switched_uC_per_cm2": [0.0, 11.0, 23.2, 34.6, 45.7, 50.9, 53.7, 57.0, 61.5, 72.7, 84.2, 96.6, 107.4], "energy_meV_per_formula_unit": [0.0, 14.7, 54.6, 90.5, 103.3, 101.2, 99.6, 101.2, 103.0, 90.3, 54.2, 14.4, 0.1], "largest_force_left_eV_per_A": 0.05}}, "top": {"r²SCAN+rVV10": {"a_b_c_A": [5.567, 5.027, 5.158], "volume_per_cation_site_A3": 36.08, "by_element": {"Zr": {"coordination": 5.7, "bond_A": 2.096, "bader_charge_e": 2.7}, "Hf": {"coordination": 5.8, "bond_A": 2.083, "bader_charge_e": 2.74}, "O": {"coordination": 2.9, "bond_A": 2.093, "bader_charge_e": -1.35}}, "mean_anion_shifts_from_fluorite_A": {"tetragonal_along_a": 0.499, "polar_along_c": 0.049, "antipolar_along_c": 0.315}}, "gap_eV": {"r²SCAN+rVV10": 5.16, "HSE06": 6.33}}}, "across the cation planes": {"motion": "The threefold oxygens go on through a plane of cations, by the Pbcm structure. That moves charge the opposite way to the other two routes.", "barrier_meV_per_formula_unit": {"r²SCAN+rVV10": 138.3, "r²SCAN": 151.7, "PBEsol": 143.3, "LDA": 139.2, "HSE06": 172.5}, "polarisation_uC_per_cm2": {"r²SCAN+rVV10": 66.9, "r²SCAN": 68.1, "PBEsol": 66.6, "LDA": 66.4}, "steepest_slope_as_a_field_there_and_back_MV_per_cm": {"r²SCAN+rVV10": [14.6, 14.6], "r²SCAN": [15.4, 15.5]}, "reversed_state's_energy_meV_per_formula_unit": {"r²SCAN+rVV10": 0.0, "r²SCAN": 0.0, "PBEsol": 0.0, "LDA": 0.0}, "r²SCAN+rVV10": {"anions'_mean_travel_against_the_cations_A": 0.693, "effective_charge_of_an_anion_over_that_travel_e": -2.03, "images": {"charge_switched_uC_per_cm2": [0.0, 8.4, 19.2, 33.3, 49.7, 66.9, 84.0, 100.4, 114.5, 125.4, 133.8], "energy_meV_per_formula_unit": [0.0, 8.5, 35.5, 78.5, 120.8, 138.2, 120.8, 78.5, 35.5, 8.4, 0.0], "largest_force_left_eV_per_A": 0.03}}, "top": {"r²SCAN+rVV10": {"a_b_c_A": [5.29, 5.001, 4.965], "volume_per_cation_site_A3": 32.84, "by_element": {"Zr": {"coordination": 6.1, "bond_A": 2.127, "bader_charge_e": 2.68}, "Hf": {"coordination": 6.0, "bond_A": 2.108, "bader_charge_e": 2.72}, "O": {"coordination": 3.0, "bond_A": 2.108, "bader_charge_e": -1.34}}, "mean_anion_shifts_from_fluorite_A": {"tetragonal_along_a": 0.371, "polar_along_c": 0.621, "antipolar_along_c": 0.621}}, "gap_eV": {"r²SCAN+rVV10": 4.57, "HSE06": 5.6}}}}, "easiest_uniform_route": {"r²SCAN+rVV10": "by the tetragonal structure or with the layers changing roles (within 2 meV)", "note": "r²SCAN+rVV10 counts the second band with the layers changing roles. The other methods have only the first bands."}, "lowest_free_path_found": {"search": "PET-MAD relaxed 14 paths, towards 3 reversed states. The one that was kept, by its r²SCAN+rVV10 top, began as the route by the tetragonal structure, taken as a moving front. It has 2 high summits in PET-MAD, of which r²SCAN+rVV10 refined 2. No path began from the second, lower band with the layers changing roles, which might have led to a lower one.", "barrier_meV_per_formula_unit": {"r²SCAN+rVV10": 51.3, "r²SCAN": 50.2, "PBEsol": 49.7, "LDA": 46.9, "HSE06": 49.5}, "note": "Its rows of oxygen are in step at its top, as at a saddle of uniform reversal, though a single atom can lead the motion there.", "r²SCAN+rVV10": {"barrier_eV_per_cell": 1.64, "rows_of_oxygen_at_the_top": {"under a fifth of the way": 0, "on their way": 8, "over four fifths of the way": 0}}, "top": {"r²SCAN+rVV10": {"a_b_c_A": [5.23, 5.079, 5.086], "volume_per_cation_site_A3": 33.78, "by_element": {"Zr": {"coordination": 6.3, "bond_A": 2.138, "bader_charge_e": 2.7}, "Hf": {"coordination": 6.3, "bond_A": 2.122, "bader_charge_e": 2.73}, "O": {"coordination": 3.2, "bond_A": 2.134, "bader_charge_e": -1.35}}, "mean_anion_shifts_from_fluorite_A": {"tetragonal_along_a": 0.301, "polar_along_c": -0.118, "antipolar_along_c": -0.083}}, "gap_eV": {"r²SCAN+rVV10": 4.75, "HSE06": 5.89}}}, "changes": {"from": "HfO2, stress-free", "the barrier to uniform reversal by the tetragonal structure, in meV per formula unit": {"r²SCAN+rVV10": -34.0, "r²SCAN": -34.2, "PBEsol": -29.9, "LDA": -31.6, "HSE06": -30.4, "methods_agree_on_the_sign": "yes"}, "the barrier to uniform reversal with the layers changing roles, in meV per formula unit": {"r²SCAN": 8.8, "PBEsol": 12.1, "HSE06": 4.4, "methods_agree_on_the_sign": "yes among these, but there is no value in LDA"}, "the barrier to uniform reversal across the cation planes, in meV per formula unit": {"r²SCAN+rVV10": -29.4, "r²SCAN": -30.3, "PBEsol": -27.2, "LDA": -27.0, "HSE06": -27.6, "methods_agree_on_the_sign": "yes"}, "the barrier on the lowest free path found, in meV per formula unit": {"methods_agree_on_the_sign": "yes", "note": "The two paths lead to different reversed states, by different routes, which the methods can rank differently. The two paths differ in kind, as only one has its rows in step at its top."}, "the polarisation that reverses by the tetragonal structure, in μC/cm²": {"r²SCAN+rVV10": -0.2, "r²SCAN": -0.3, "PBEsol": 0.1, "LDA": -0.3, "methods_agree_on_the_sign": "too close to tell"}, "the polarisation that reverses across the cation planes, in μC/cm²": {"r²SCAN+rVV10": -1.3, "r²SCAN": -1.2, "PBEsol": -1.1, "LDA": -1.0, "methods_agree_on_the_sign": "yes"}}, "r²SCAN+rVV10_structure_at_the_top_by_the_tetragonal_structure": {"cell_A": [[10.458, 0.0, 0.0], [0.0, 10.158, 0.0], [0.0, 0.0, 10.171]], "fractional_positions": {"Zr": "0.0062 0.0037 0.0116; 0.0055 0.0018 0.5109; 0.9950 0.2481 0.2617; 0.0060 0.5029 0.0111; 0.0059 0.5027 0.5120; 0.9947 0.7482 0.7625; 0.2442 0.0025 0.7619; 0.2566 0.2483 0.0108; 0.2556 0.2471 0.5115; 0.2441 0.5036 0.2610; 0.2548 0.7485 0.5112; 0.5050 0.0018 0.5118; 0.4943 0.2465 0.2619; 0.5060 0.5015 0.0114; 0.5054 0.5020 0.5122; 0.4940 0.7477 0.2612; 0.4942 0.7472 0.7618; 0.7445 0.0019 0.2617; 0.7444 0.0035 0.7617; 0.7555 0.2484 0.0122; 0.7444 0.5020 0.2624; 0.7453 0.5024 0.7612; 0.7548 0.7475 0.0119; 0.7560 0.7476 0.5117", "Hf": "0.9935 0.2469 0.7604; 0.9940 0.7474 0.2604; 0.2435 0.0027 0.2599; 0.2440 0.5029 0.7604; 0.2576 0.7465 0.0105; 0.5066 0.0036 0.0105; 0.4941 0.2470 0.7600; 0.7564 0.2466 0.5112", "O": "0.1481 0.1330 0.1396; 0.1026 0.1320 0.3895; 0.1464 0.1325 0.6406; 0.1026 0.1338 0.8891; 0.0909 0.3880 0.1553; 0.1593 0.3872 0.4053; 0.0902 0.3871 0.6572; 0.1629 0.3893 0.9060; 0.1472 0.6356 0.1401; 0.1016 0.6334 0.3894; 0.1475 0.6311 0.6396; 0.1040 0.6330 0.8899; 0.0880 0.8899 0.1581; 0.1611 0.8883 0.4047; 0.0914 0.8855 0.6539; 0.1599 0.8862 0.9059; 0.3976 0.1158 0.1401; 0.3518 0.1165 0.3893; 0.3971 0.1187 0.6397; 0.3537 0.1163 0.8903; 0.3412 0.3639 0.1548; 0.4095 0.3623 0.4055; 0.3402 0.3629 0.6565; 0.4127 0.3607 0.9051; 0.3967 0.6185 0.1386; 0.3521 0.6175 0.3902; 0.3965 0.6172 0.6408; 0.3523 0.6164 0.8894; 0.3372 0.8621 0.1557; 0.4103 0.8623 0.4053; 0.3412 0.8642 0.6547; 0.4099 0.8621 0.9071; 0.6470 0.1303 0.1386; 0.6030 0.1320 0.3906; 0.6473 0.1342 0.6401; 0.6018 0.1337 0.8893; 0.5914 0.3847 0.1546; 0.6599 0.3854 0.4061; 0.5897 0.3872 0.6569; 0.6620 0.3888 0.9063; 0.6472 0.6309 0.1398; 0.6024 0.6310 0.3894; 0.6472 0.6323 0.6396; 0.6027 0.6331 0.8901; 0.5887 0.8867 0.1544; 0.6595 0.8863 0.4053; 0.5907 0.8876 0.6563; 0.6595 0.8894 0.9071; 0.8973 0.1180 0.1402; 0.8522 0.1176 0.3904; 0.8972 0.1188 0.6392; 0.8530 0.1198 0.8891; 0.8415 0.3638 0.1550; 0.9091 0.3623 0.4063; 0.8402 0.3620 0.6549; 0.9118 0.3636 0.9038; 0.8978 0.6182 0.1400; 0.8530 0.6179 0.3898; 0.8975 0.6183 0.6402; 0.8531 0.6188 0.8900; 0.8396 0.8614 0.1568; 0.9106 0.8624 0.4045; 0.8409 0.8645 0.6547; 0.9091 0.8647 0.9053"}}, "notes_on_the_results": {"doubts": ["In LDA the band with the layers changing roles settled on another way than in r²SCAN+rVV10, so its top (47.4 meV per formula unit) isn't counted as this route's barrier."]}, "run_times": ["tighter r²SCAN+rVV10 relaxations of the phases in our DFT code, 15 runs (96 atoms): 43 to 235 s each on 8 vCPUs (AMD EPYC, Intel Xeon).", "one route's r²SCAN+rVV10 relaxations and elastic bands in our DFT code, with starts and steps from PET-MAD, 4 runs (96 atoms): 490 to 671 s each on 8 vCPUs (AMD EPYC, Intel Xeon).", "a search for paths with PET-MAD, and its r²SCAN+rVV10 saddles in our DFT code, 2 runs (96 atoms): 892 to 939 s each on 16 vCPUs (AMD EPYC, Intel Xeon).", "r²SCAN+rVV10 single points in our DFT code, with a search for lower electronic states and Bader charges (96 atoms): 2,229 s on 8 vCPUs (Intel Xeon).", "the phases, bands and saddle relaxed again in r²SCAN, in our DFT code, with steps from PET-MAD (96 atoms): 2,042 s on 8 vCPUs (Intel Xeon).", "tighter r²SCAN relaxations of the phases in our DFT code (96 atoms): 466 s on 8 vCPUs (AMD EPYC).", "r²SCAN single points in our DFT code, with a search for lower electronic states (96 atoms): 1,416 s on 8 vCPUs (Intel Xeon).", "the phases, bands and saddle relaxed again in PBEsol, in our DFT code, with steps from PET-MAD (96 atoms): 3,701 s on 8 vCPUs (Intel Xeon).", "tighter PBEsol relaxations of the phases in our DFT code (96 atoms): 202 s on 8 vCPUs (Intel Xeon).", "PBEsol single points in our DFT code, with a search for lower electronic states (96 atoms): 456 s on 8 vCPUs (Intel Xeon).", "the phases, bands and saddle relaxed again in LDA, in our DFT code, with steps from PET-MAD (96 atoms): 2,437 s on 8 vCPUs (Intel Xeon).", "tighter LDA relaxations of the phases in our DFT code (96 atoms): 142 s on 8 vCPUs (AMD EPYC).", "LDA single points in our DFT code, with a search for lower electronic states (96 atoms): 362 s on 8 vCPUs (Intel Xeon).", "HSE06 single points in our DFT code, with a search for lower electronic states (96 atoms): 2,691 s on 16 vCPUs (Intel Xeon).", "r²SCAN+rVV10 single points in our DFT code, with a search for lower electronic states and Berry phases (96 atoms): 2,553 s on 8 vCPUs (Intel Xeon).", "r²SCAN single points in our DFT code, with a search for lower electronic states and Berry phases (96 atoms): 5,276 s on 8 vCPUs (Intel Xeon).", "PBEsol single points in our DFT code, with a search for lower electronic states and Berry phases (96 atoms): 1,006 s on 8 vCPUs (Intel Xeon).", "LDA single points in our DFT code, with a search for lower electronic states and Berry phases (96 atoms): 784 s on 8 vCPUs (Intel Xeon).", "r²SCAN+rVV10 single points in our DFT code, with a search for lower electronic states, 3 runs (96 atoms): 144 to 421 s each on 8 vCPUs (AMD EPYC, Intel Xeon).", "HSE06 single points in our DFT code, with a search for lower electronic states (96 atoms): 70 s on one H100."]}